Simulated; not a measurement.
{"formula": "MnPtGa", "space_group": "P6_3/mmc", "property": "relaxed structure and ground state", "method": {"name": "vdW-DF-cx", "program": "VASP 6.6.1", "in_general": "The crystal is relaxed with density functional theory in VASP, a plane-wave PAW code, using vdW-DF-cx, a nonlocal van der Waals functional, with spin. DFT starts from a learned potential's guess (PET-MAD or PET-OMat) where that lies near the starting structure, and from the starting structure too where the guess goes far. A few collinear magnetic orders are tried wherever a moment survives, and the relaxation keeps the starting symmetry unless such an order lowers it. All this is at 0 K, for perfectly ordered crystals, without zero-point energy, spin–orbit coupling or a Hubbard U. VASP gives the energies, forces and stresses, and our own optimiser moves the atoms and the cell, with the stress corrected for the finite cutoff.", "caveats": ["This functional's exchange is a GGA's, which makes a magnetic insulator's gap far too narrow, or closes it. In our test rev-vdW-DF2 gave NiCl₂ 1.0 eV, where HSE06 gave 4.2."]}, "notes": ["This functional's exchange is a GGA's, which makes a magnetic insulator's gap far too narrow, or closes it. In our test rev-vdW-DF2 gave NiCl₂ 1.0 eV, where HSE06 gave 4.2."], "caution": "Some of these results are doubtful; see the notes after them.", "values": {"volume_Å3_per_atom": 14.51, "density_g_per_cm3": 12.19, "formation_energy_eV_per_atom": -0.428, "band_gap_eV": 0.0, "magnetic_order": "antiferromagnetic", "net_spin_moment_μB_per_formula_unit": 0.0, "largest_atomic_spin_moment_μB": 3.49}, "structure": {"cell": {"a": 4.305, "c": 5.427}, "sites": [["Mn", "2a", 0, 0, 0], ["Pt", "2c", "1/3", "2/3", 0.25], ["Ga", "2d", "1/3", "2/3", 0.75]], "relaxed_in": "vdW-DF-cx", "starting_structure": "a measured one from the Crystallography Open Database", "before_relaxation": {"space_group": "P6_3/mmc", "cell": {"a": 4.328, "c": 5.576}, "sites": [["Mn", "2a", 0, 0, 0], ["Pt", "2c", "1/3", "2/3", 0.25], ["Ga", "2d", "1/3", "2/3", 0.75]]}}, "measured": ["Measured at an unlisted temperature: a = 4.328 Å and c = 5.576 Å (Journal of the Less-Common Metals 99, 125, 1984; COD 1523336). The relaxed volume is 3.7% smaller."], "notes_on_the_results": {"notes": ["Relaxed MnPtGa: space group P6_3/mmc, 6 atoms in the primitive cell, 14.51 Å³ per atom, 12.19 g/cm³", "Neighbours: Mn has 2 Mn at 2.71 Å, 6 Pt at 2.83 Å and 6 Ga at 2.83 Å. Pt has 5 Ga (3 at 2.49 and 2 at 2.71 Å) and 6 Mn at 2.83 Å. Ga has 5 Pt (3 at 2.49 and 2 at 2.71 Å) and 6 Mn at 2.83 Å. The shortest Pt–Pt distance is 3.68 Å and Ga–Ga 3.68 Å.", "Formation energy: −0.428 eV per atom, from antiferromagnetic fcc Mn (space group Fm-3m, not its usual form), fcc Pt (space group Fm-3m) and α-Ga (space group Cmce).", "Magnetism: antiferromagnetic, with no net moment. Spins are opposed in half of the Mn–Mn pairs at 2.71 Å. The spins form (001) layers 2.7 Å apart, two up and two down. The moments within atomic spheres, whose radii are about 0.4 of each atom's shortest bond and so grow with it, are Mn ±3.49; Pt ±0.10 and 0.00; Ga ±0.05 and 0.00 μB.", "This is the lowest state found from seven collinear starts. On the structure relaxed from parallel spins, rougher runs with fewer k-points give the states these energies in meV per Mn, by the share of Mn–Mn pairs that are opposed: this order (half at 2.68 Å and none at 4.31 Å), −3.8; parallel, 0; all at 2.68 Å and none at 4.31 Å, +6.9; none at 2.68 Å and 1/3 at 4.31 Å, +13.9. With each relaxed and with the full k-points, this state lies 15.9 meV per Mn below parallel spins. The list leaves out further states, from +51 up.", "This order shifts atoms by up to 0.01 Å, which is averaged out in the structure above.", "Band gap (vdW-DF-cx): none, so it is a metal. The density of states at the Fermi level, averaged over about 0.1 eV, is 0.57 per eV per atom."]}, "run_times": {"this_calculation": ["VASP, vdW-DF-cx single point, 11 runs (spin-polarised): from 35 s (6 atoms, 100 k-points, light settings) to 6.0 min (12 atoms, 192 k-points, light settings) on 16 vCPUs (AMD EPYC), summing to 29 min.", "VASP, vdW-DF-cx single point (24 atoms, 96 k-points, spin-polarised, light settings): 7.8 min on 32 vCPUs (Intel Xeon).", "The learned potential PET-OMat, finite-difference Hessian to precondition DFT's relaxation, 4 runs: from 9 s to 10 s (both of those: 6 atoms) on 4 vCPUs (AMD EPYC), summing to 38 s.", "VASP, vdW-DF-cx relaxation, 4 runs (spin-polarised): from 3.3 min (6 atoms, 294 k-points, 3 steps) to 5.9 min (12 atoms, 147 k-points, 3 steps) on 16 vCPUs (AMD EPYC), summing to 18 min.", "VASP, vdW-DF-cx single point with band energies (12 atoms, 324 k-points, bands at 71 k-points, spin-polarised): 9.5 min on 16 vCPUs (AMD EPYC).", "Together these used 19 vCPU-hours."]}}